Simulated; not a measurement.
{"formula": "Mg2ICl3", "space_group": "P-3m1", "property": "band gap", "method": {"name": "HSE06, without phonons or spin–orbit coupling, but for the values that name the coupling", "program": "dft"}, "notes": ["The change that spin–orbit coupling makes to the gap is from HSE06 made self-consistent with it."], "values": {"band_gap_eV": 5.76, "gap_type": "indirect", "valence_top_at": "A", "conduction_bottom_at": "Γ", "least_direct_gap_eV": 5.8, "least_direct_gap_at": "Γ", "band_gap_with_spin_orbit_eV": 5.48, "least_direct_gap_with_spin_orbit_eV": 5.54}, "structure": {"cell": {"a": 7.484, "c": 6.416}, "sites": [["Mg", "1a", 0, 0, 0], ["Mg", "3e", 0.5, 0, 0], ["I", "2d", "1/3", "2/3", 0.292], ["Cl", "6i", 0.1678, 0.8322, 0.7966]], "relaxed_in": "r²SCAN+rVV10", "starting_structure": "a calculated one from the Alexandria database"}, "ground_state": {"method": "r²SCAN+rVV10", "program": "dft", "energy_above_hull_meV_per_atom": 25, "band_gap_eV": 5.31, "band_gap_with_spin_orbit_eV": 5.04, "magnetic_order": "none"}, "notes_on_the_results": {"on_the_method": {"known_error": "In our tests on ten ionic halides to which it gave 4 to 6 eV, HSE06 was 1.1 to 2.6 eV narrower than the measured band gap."}}, "run_times": {"this_property": ["HSE06 single point with band energies (12 atoms, 18 k-points, bands at 2 k-points): 21 s on 16 vCPUs (Intel Xeon).", "HSE06 single point (12 atoms, 18 k-points): 11 s on 16 vCPUs (Intel Xeon).", "HSE06+SOC single point (12 atoms, 18 k-points): 65 s on 16 vCPUs (Intel Xeon).", "Together these used 26 vCPU-minutes."]}}